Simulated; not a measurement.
{"formula": "MoPt2Si3", "space_group": "Pmc2_1", "property": "Seebeck coefficient against doping and temperature", "of": {"carriers": "holes"}, "method": {"name": "Boltzmann equation at a constant relaxation time, on HSE06's bands with spin–orbit coupling, as our own script fitted them to its levels and r²SCAN's", "program": "The DFT code and BoltzTraP2 26.3.1", "known_error": "In our tests on five undoped semimetals at 300 K, it had the wrong sign in two, and missed the measured coefficients by 8 to 79 μV/K, while it gave another, Fe₂VAl, a false gap of about 1 eV. In later tests with the DFT code on ScAs and WSi₂, whose bands overlap by over 1 eV, it had the right signs, and missed their small coefficients by up to 7 μV/K. Our only test on a doped crystal whose bands overlap by over 0.1 eV in r²SCAN was Cu₃SbSe₄, which is really a semiconductor, and there it missed measured coefficients by up to 370 μV/K."}, "notes": ["Each mass is that of one parabolic band with as many holes and the same conductivity or Seebeck coefficient. Those are of the holes alone, and count the undoped crystal's own among them.", "The values without an axis are for grains of all orientations side by side.", "While one sign of carrier conducts, the coefficient depends on how the relaxation time changes with energy, and not on its length. The second set of values has scattering in proportion to the density of states, which in doped crystals missed measurements by more, nearly always falling short, and sometimes had the wrong sign. Among undoped semimetals it had the measured sign in CoSi, NbP, NbAs, TaAs and ScAs, but on r²SCAN's bands not in Fe₂VAl.", "Doping only moves the Fermi level in the static crystal's bands, which is crude at 10²¹ per cm³. Phonon drag and polarons are left out, and whether the crystal can be so doped or so heated isn't calculated."], "caution": "Some of these results are doubtful; see the notes after them.", "values": {"seebeck_coefficient_microvolt_per_K": null}, "structure": {"cell": {"a": 3.486, "b": 9.205, "c": 5.501}, "sites": [["Mo", "2a", 0, 0.1051, 0], ["Pt", "2a", 0, 0.2148, 0.4988], ["Pt", "2b", 0.5, 0.4705, 0.5], ["Si", "2a", 0, 0.3729, 0.1553], ["Si", "2b", 0.5, 0.0649, 0.3277], ["Si", "2b", 0.5, 0.2783, 0.816]], "relaxed_in": "r²SCAN", "starting_structure": "a measured one from the Crystallography Open Database"}, "ground_state": {"method": "r²SCAN", "program": "dft", "energy_above_hull_meV_per_atom": 0, "magnetic_order": "none"}, "notes_on_the_results": {"notes": ["The fit to HSE06's levels misses by more than our check allows. The interpolation misses further points by about 19 meV, which is more than our check allows. So the figures are only a guide, and aren't counted as this crystal's values.", "The bands are r²SCAN's, corrected by a fit to HSE06's own levels at 66 k-points. Near the edges the fit misses a point that is left out of it by about 30 meV, on average.", "The bands have an overlap of 2.40 eV, against an overlap of 1.96 eV in r²SCAN with spin–orbit coupling. A narrow gap or an overlap can change much with the method, and these results with it. HSE06 was made self-consistent on a thin k-mesh, which can widen a narrow gap by about 0.05 eV.", "Within 0.3 eV of their top, the valence bands have maxima at a point near k = (0.04, 0.08, 0.28) (2 valleys, with one spin), at a point near k = (0.05, 0, 0.29) (2 valleys, with one spin, 0.03 eV lower), at a point near k = (0.18, 0.5, 0.26) (4 valleys, with one spin, 0.05 eV lower), at a point near k = (0.18, 0.5, 0.26) (4 valleys, with one spin, 0.15 eV lower) and further off at other points. Here k is in the reciprocal axes of the conventional cell. Valleys with a barrier of under 15 meV between them count as one. Where the coupling parts the spins, a valley that is named for a point may lie beside it.", "BoltzTraP2 interpolated the bands from 800 k-points that symmetry leaves distinct, and misses further points in and around the overlap by about 19 meV.", "If the real crystal has a gap, even HSE06 may leave it too narrow or closed, since the structure was relaxed without one, which can move the bonds that set it.", "The undoped crystal's own electrons and holes change the coefficient by 10 μV/K or more up to 10²¹ per cm³ at 300 K, up to 10²¹ at 600 K and up to 10²¹ at 900 K, and the second set's often at heavier doping and lower temperature too. Those values hang on the overlap, and on giving electrons and holes the same relaxation time.", "The undoped values hang on the overlap, and the coefficient above all on the assumption that electrons and holes have the same relaxation time.", "The highest power factor is sought among the dopings of 10¹⁷ to 10²¹ per cm³ that give the coefficient the carriers' own sign, and leave the Fermi level within 0.5 eV of the overlap. At 300, 600 and 900 K it is still rising at one of those limits. At 300, 600 and 900 K its coefficient is under 100 μV/K in size, so the carriers' own conduction of heat would leave a poor thermoelectric."]}, "run_times": {"this_property": ["r²SCAN+SOC single point with band energies, 14 runs (12 atoms, 288 k-points): from 32 s (bands at 12 k-points) to 68 s (bands at 90 k-points) on 16 vCPUs (AMD EPYC), summing to 13 min.", "Gaussian-process model of a hybrid's correction to the bands, 5 runs: 1 to 2 s each on 4 vCPUs (Intel Xeon), summing to 9 s.", "HSE06+SOC single point with band energies, 4 runs (12 atoms, 30 k-points, light settings): from 6.6 min (bands at 12 k-points) to 12 min (bands at 18 k-points) on 16 vCPUs (AMD EPYC), summing to 33 min.", "BoltzTraP2, band interpolation and Boltzmann transport (12 atoms, 32 bands, 800 irreducible k-points): 32 s on 4 vCPUs (Intel Xeon).", "BoltzTraP2, band interpolation and search for valleys (12 atoms, 32 bands, 800 irreducible k-points): 19 s on 4 vCPUs (Intel Xeon).", "Together these used 12 vCPU-hours."]}}